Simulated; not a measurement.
{"formula": "Ba3YIr2O9", "space_group": "P-3m1", "property": "magnetic moments under pressure", "method": {"name": "r²SCAN, from cells of slightly less and more volume with the shape and atoms relaxed, at 0 K", "program": "dft", "known_error": "In our tests of r²SCAN on three strongly magnetic metals, the net moment's fall with pressure was within 12% of the measured one in two of them, but three times too small in YFe₂, and in 29 crystals whose d ln m/d ln V was 1 or more, another meta-GGA found no magnetic order in half, and typically differed by a factor of two in the rest."}, "notes": ["The values leave out spin–orbit coupling.", "The remaining notes are on the crystal's structure and ground state.", "Without a U, r²SCAN can turn an insulating oxide or halide with moments into a metal.", "The magnetic orders were compared without spin–orbit coupling, which is strong on Ir, and can change which is lowest.", "r²SCAN can give a metal moments that are too large, or that the real one lacks, and can choose the wrong order."], "caution": "The crystal's structure or ground state is in some doubt; see the notes after the results.", "values": {"log_moment_slope_with_log_volume": 0.08, "hydrostatic_bulk_modulus_GPa": 162}, "structure": {"cell": {"a": 5.827, "c": 7.153}, "sites": [["Ba", "1a", 0, 0, 0], ["Ba", "2d", "1/3", "2/3", 0.3274], ["Y", "1b", 0, 0, 0.5], ["Ir", "2d", "1/3", "2/3", 0.8421], ["O", "3e", 0.5, 0, 0], ["O", "6i", 0.1767, 0.8233, 0.6811]], "relaxed_in": "r²SCAN", "starting_structure": "a calculated one from the Alexandria database"}, "ground_state": {"method": "r²SCAN", "program": "dft", "energy_above_hull_meV_per_atom": 18, "magnetic_order": "ferromagnetic"}, "notes_on_the_results": {"notes": ["With 2% less and more volume (steps of 0.02 in ln V), and the shape and atoms relaxed, in the same magnetic order, the pressure changes by +3.40 and −3.08 GPa, which is a bulk modulus of 162 GPa. Each 1% of volume changes a by 0.32% and c by 0.36%.", "The integral of the spin density's size, which is 0.21 μB per atom, changes by −0.15% when squeezed and by +0.16% when stretched, so d ln m/d ln V is 0.08. The net moment doesn't change.", "The remaining notes are on the crystal's structure and ground state.", "The crystal lies 18 meV per atom above another structure of this formula, one from the Materials Project in space group P6_3/mmc.", "The Ir ions lie on a symmetry axis and, by a rough count from the net moment, may have their d level partly filled, and no run started from a Jahn–Teller distortion that alternates from ion to ion. So r²SCAN could have missed a gap that needs such a distortion, or an order of the orbitals or charges.", "Spin–orbit coupling takes the ground state's density of states at the Fermi level from 0.21 to 0.28 per eV per atom."]}, "run_times": {"this_property": ["r²SCAN relaxation in a fixed cell, 5 runs (15 atoms, 525 k-points, spin-polarised): from 11 s (2 steps) to 69 s (5 steps) on 16 vCPUs, summing to 3.4 min."]}}